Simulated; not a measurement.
{"formula": "RbTlPuSe3", "space_group": "P2_1/m", "property": "electric field gradients and quadrupole couplings", "method": {"name": "r²SCAN+rVV10", "program": "dft", "known_error": "In our tests on 74 crystals, none a known magnet or with a U, 83 quadrupole couplings lay typically 10% from the measured ones, but small ones can be far off, and in four salts with nearly degenerate d orbitals Fe's Mössbauer splittings were mostly 1.6 to 3 times too large."}, "notes": ["The gradients are for atoms at rest. Vzz is the tensor's principal value of largest size. A coupling is the size of eQVzz/h, for the isotope's tabulated quadrupole moment Q (Stone, IAEA, INDC(NDS)-0833, 2021). A site's number counts its element's sites in the structure's order.", "Spin–orbit coupling is left out, which can move the gradients at and beside Tl and Pu. In our tests it moved some heavy elements' by next to nothing, and Bi's in Bi₂Se₃ by over half.", "We haven't compared a gradient at Tl with measurement, so the known error doesn't cover it.", "The gradients are those of the magnetic state, whose order, uneven filling of the orbitals or slight distortion can give a site a gradient or an asymmetry that the structure's symmetry forbids. Where it makes a site's atoms differ, the largest is given. An NQR line leaves out the hyperfine field of that order, which would split it.", "The remaining notes are on the crystal's structure and ground state.", "A partly filled 5f shell has several states in r²SCAN, and a calculation can end in one that is up to 0.1 eV per atom above the lowest, with another gap and another ranking of the magnetic orders.", "r²SCAN puts the filled 5f levels of plutonium too high and the empty ones too low, so the real gap may be much wider than r²SCAN's.", "r²SCAN+rVV10 can choose the wrong magnetic order, or give one to a crystal that really has none."], "caution": "The crystal's structure or ground state is in some doubt; see the notes after the results.", "values": {"sites": {"Rb": {"Vzz_1e21_V_per_m2": -5.09, "asymmetry": 0.3, "Vzz_axis": "at 44° to its shortest bond (to Se)", "isotope": "87Rb", "quadrupole_coupling_size_MHz": 16.4, "highest_NQR_line_MHz": 8.34}, "Tl": {"Vzz_1e21_V_per_m2": -6.27, "asymmetry": 0.09}, "Pu": {"Vzz_1e21_V_per_m2": null}, "Se1": {"Vzz_1e21_V_per_m2": -4.87, "asymmetry": 0.51}, "Se2": {"Vzz_1e21_V_per_m2": -2.37, "asymmetry": 0.63}, "Se3": {"Vzz_1e21_V_per_m2": 1.18, "asymmetry": 0.1}}}, "structure": {"cell": {"a": 8.485, "b": 4.304, "c": 10.441, "beta": 95.08}, "sites": [["Rb", "2e", 0.0901, 0.25, 0.1802], ["Tl", "2e", 0.7542, 0.25, 0.5052], ["Pu", "2e", 0.4125, 0.25, 0.8315], ["Se", "2e", 0.1392, 0.25, 0.6763], ["Se", "2e", 0.4708, 0.25, 0.3072], ["Se", "2e", 0.6968, 0.25, 0.0105]], "relaxed_in": "r²SCAN+rVV10", "starting_structure": "a calculated one from the Alexandria database"}, "ground_state": {"method": "r²SCAN+rVV10", "program": "dft", "energy_above_hull_meV_per_atom": 31, "magnetic_order": "antiferromagnetic"}, "notes_on_the_results": {"notes": ["In 10²¹ V/m², Vzz comes out as +15.4 (asymmetry 0.77) at Pu. That isn't given as a value, since the f shell may be partly filled, and this calculation can't be relied on for which of its orbitals are filled.", "The remaining notes are on the crystal's structure and ground state.", "The ground state's moments on plutonium are the spins alone, without the orbital moments that spin–orbit coupling brings. The real moments on plutonium, and their order, may be quite different, or they may vanish.", "The ground state's band edges weren't searched for again with spin–orbit coupling, so its gap with that may be too wide."]}, "run_times": {"this_property": ["r²SCAN+rVV10 single point with electric field gradients (24 atoms, 60 k-points, spin-polarised): 96 s on 16 vCPUs (Intel Xeon)."]}}